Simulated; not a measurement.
{"formula": "Cr4AlGeC2", "space_group": "P-6m2", "property": "magnetic moments under pressure", "method": {"name": "r²SCAN, from cells of slightly less and more volume with the shape and atoms relaxed, at 0 K", "program": "dft", "known_error": "In our tests of r²SCAN on three strongly magnetic metals, the net moment's fall with pressure was within 12% of the measured one in two of them, but three times too small in YFe₂, and in 29 crystals whose d ln m/d ln V was 1 or more, another meta-GGA found no magnetic order in half, and typically differed by a factor of two in the rest."}, "notes": ["r²SCAN can give V, Cr or Mn moments that are too large, or that the real metal lacks, and may then make it far too soft. In one test, on ten metals in which a third or more of the atoms were of those elements and had at least 1 μB, three bulk moduli were 24 to 43% below the measured ones, and the rest within 18%.", "The remaining notes are on the crystal's structure and ground state.", "r²SCAN puts the magnetic metals Cr, Fe and Co too low in energy beside many of their compounds, so one that has been made can seem unstable, most of all where that element is among its competing phases.", "r²SCAN can give a metal moments that are too large, or that the real one lacks, and can choose the wrong order."], "caution": "The crystal's structure or ground state is in some doubt; see the notes after the results.", "values": {"log_moment_slope_with_log_volume": 2.07, "hydrostatic_bulk_modulus_GPa": 161}, "structure": {"cell": {"a": 2.905, "c": 12.43}, "sites": [["Cr", "2g", 0, 0, 0.3422], ["Cr", "2h", "1/3", "2/3", 0.1684], ["Al", "1a", 0, 0, 0], ["Ge", "1d", "1/3", "2/3", 0.5], ["C", "2i", "2/3", "1/3", 0.2541]], "relaxed_in": "r²SCAN", "starting_structure": "a calculated one, made by putting other elements into a structure from the Materials Project or the Crystallography Open Database and relaxing it with the learned potential PET-OMat"}, "ground_state": {"method": "r²SCAN", "program": "dft", "energy_above_hull_meV_per_atom": 12, "magnetic_order": "antiferromagnetic"}, "notes_on_the_results": {"notes": ["With 2% less and more volume (steps of 0.02 in ln V), and the shape and atoms relaxed, in the same magnetic order, the pressure changes by +3.38 and −3.07 GPa, which is a bulk modulus of 161 GPa. Each 1% of volume changes a by 0.35% and c by 0.31%.", "The integral of the spin density's size, which is 0.96 μB per atom, changes by −4.12% when squeezed and by +4.16% when stretched, so d ln m/d ln V is 2.07.", "The remaining notes are on the crystal's structure and ground state.", "In its magnetic order, a distortion strains the crystal by up to 0.9% and shifts atoms by up to 0.04 Å, which is averaged out in the structure that is given."]}, "run_times": {"this_property": ["r²SCAN relaxation in a fixed cell, 6 runs (16 atoms, 468 k-points, spin-polarised): from 26 s (1 step) to 68 s (4 steps) on 16 vCPUs (AMD EPYC), summing to 4.8 min."]}}